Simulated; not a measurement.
{"formula": "Sc2Pd3Ag4", "space_group": "C2/m", "property": "orbital make-up of the electronic states", "method": {"name": "r²SCAN, with Löwdin's projections of the states", "program": "our DFT code", "known_error": "In our tests on 61 crystals, our DFT code and VASP agreed within 0.05 eV on a centre and 1 point on a share nine times in ten, but another choice of orbitals often changes a share by 10 to 60% of itself, and typically moves a centre by 0.1 eV, or by 0.3 for an early metal's d and 0.7 for a metal's p."}, "notes": ["Our DFT code projects the states on free atoms' orbitals, made orthogonal by Löwdin's method, and our own script averages over energy, so counts and shares are approximate.", "A shell's centre is the mean energy of the middle 80% of its filled states, over all its element's atoms, and its marks are the means around their 10% and 90% points. Its count includes its share of the bonds, so a formally empty shell has one too.", "Energies are from the Fermi level, and states are counted down to −12 eV, or −17 for Sc 3d. A shell may have gaps between its marks, so its centre is a mean and needn't be a level. Weight in a distant band can pull a mark far out, and the centre too.", "Densities of states are of both spins, and are converged to about 5%, except beside narrow peaks and in dips. Those at the Fermi level are averaged over about 0.1 eV, so beside a steep edge they take in its tail.", "The d shell of Sc is wide enough to take in part of the neighbours' states, so its weight in the filled states and at the Fermi level can be too high."], "caution": "Some of these results are doubtful; see the notes after them.", "structure": {"cell": {"a": 9.55, "b": 4.019, "c": 8.655, "beta": 113.55}, "sites": [["Sc", "4i", 0.3307, 0, 0.7656], ["Pd", "2a", 0, 0, 0], ["Pd", "4i", 0.3313, 0, 0.4404], ["Ag", "4i", 0.0005, 0, 0.336], ["Ag", "4i", 0.3339, 0, 0.1089]], "relaxed_in": "r²SCAN", "starting_structure": "a calculated one from the Alexandria database"}, "values": {"filled_shells": {"Sc 3d": {"electrons_per_atom": 1.8, "centre_eV": -2.46, "lower_mark_eV": -5.5, "upper_mark_eV": -0.2}, "Pd 4d": {"electrons_per_atom": 9.4, "centre_eV": -2.9, "lower_mark_eV": -4.8, "upper_mark_eV": -1.8}, "Ag 4d": {"electrons_per_atom": 9.8, "centre_eV": -5.04, "lower_mark_eV": -6.0, "upper_mark_eV": -3.3}}, "states_at_the_fermi_level_per_eV_per_atom": 0.49, "mean_states_per_eV_per_atom_in_ranges_from_the_fermi_level": {"−1.5 to 0 eV": 0.42, "−0.3 to 0 eV": 0.46, "0 to 0.3 eV": 0.48, "0 to 1.5 eV": 0.4}, "shares_at_the_fermi_level_percent": {"Sc 3d": 39, "Pd 4d": 11, "Ag 4d": 4, "the rest": 45}, "states_at_the_fermi_level_per_eV_per_atom_of_its_element": {"Sc 3d": 0.87, "Pd 4d": 0.17, "Ag 4d": 0.049}}, "ground_state": {"method": "r²SCAN", "program": "our DFT code", "energy_above_hull_meV_per_atom": 59, "magnetic_order": "none"}, "notes_on_the_results": {"notes": ["Within 1.5 eV of the Fermi level the density of states, per eV and atom and averaged over about 0.1 eV, is highest (0.51) at −1.40 eV. Within 1.5 eV of the Fermi level it is lowest (0.27) at +0.65 eV.", "The rest of the states lies in shells that aren't named, such as most elements' outer s, or in no orbital, as between the atoms. At the Fermi level it is so large that the named shells are a poor description. Most metals' empty p shells aren't projected on, so their neighbours' counts and shares take in part of that weight."]}, "run_times": {"this_property": ["Our DFT code, r²SCAN single point with density of states (9 atoms, 10×10×10 k-mesh, 19×19×19 k-mesh for the density of states): 2.8 min on 16 vCPUs (Intel Xeon)."]}}